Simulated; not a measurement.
{"formula": "CsCuZnS2", "space_group": "Cmme", "property": "effective masses", "method": {"name": "r²SCAN+rVV10 without spin–orbit coupling or phonons, as the bare bands' conductivity masses, averaged over each edge's carriers at 300 K", "program": "The DFT code and BoltzTraP2 26.3.1", "known_error": "In our tests against HSE06 with spin–orbit coupling, r²SCAN's mean masses were 8% off for the electrons of 12 semiconductors and 13% off for the holes of nine, which were mostly too light."}, "notes": ["A carrier's mass is the harmonic mean over directions.", "The distance to the next band is the least at one k-point, among the states within 0.1 eV of the edge.", "Coordinates of k are in the reciprocal axes of the conventional cell.", "The remaining notes are on the crystal's structure and ground state.", "r²SCAN+rVV10 puts Cu's and Ag's filled d levels too high, so such a compound's gap is typically 0.6 to 1.1 eV too narrow, and can close."], "structure": {"cell": {"a": 5.965, "b": 13.583, "c": 5.93}, "sites": [["Cs", "4g", 0, 0.25, 0.2352], ["Cu", "4c", 0, 0, 0], ["Zn", "4b", 0.25, 0, 0.5], ["S", "8m", 0, 0.0977, 0.7155]], "relaxed_in": "r²SCAN+rVV10", "starting_structure": "a calculated one from the Alexandria database"}, "values": {"electron_mass_mₑ": 0.45, "electron_masses_by_direction_mₑ": {"along b": 0.42, "along c": 0.44, "along a": 0.5}, "electron_density_of_states_mass_mₑ": 0.43, "effective_density_of_conduction_states_at_300_K_per_cm3": 7.1e+18, "conduction_bottom_at": "zone-boundary point k = (0, 1, 0)", "distance_to_the_next_conduction_band_eV": 0.17, "hole_mass_mₑ": 1.7, "hole_masses_by_direction_mₑ": {"along a": 0.76, "along b": 3.2, "along c": 6.0}, "hole_density_of_states_mass_mₑ": 3.7, "effective_density_of_valence_states_at_300_K_per_cm3": 1.8e+20, "valence_top_at": "zone-boundary point k = (0, 0, 0.5)", "distance_to_the_next_valence_band_eV": 0.26}, "ground_state": {"method": "r²SCAN+rVV10", "program": "dft", "energy_above_hull_meV_per_atom": 6, "magnetic_order": "none"}, "run_times": {"this_property": ["r²SCAN+rVV10 single point with band energies (10 atoms, 36 k-points, bands at 42 k-points): 16 s on 4 vCPUs (Intel Xeon).", "r²SCAN+rVV10 single point with band energies, 5 runs (10 atoms, 36 k-points): from 11 s (bands at 255 k-points) to 21 s (bands at 320 k-points) on 16 vCPUs (Intel Xeon), summing to 78 s.", "BoltzTraP2, band interpolation and Boltzmann transport (10 atoms, 5 bands, 673 irreducible k-points): 12 s on 4 vCPUs (AMD EPYC).", "Together these used 23 vCPU-minutes."]}}